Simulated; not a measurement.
{"formula": "Fe2SeS", "space_group": "P4mm", "property": "dielectric response", "method": {"name": "r²SCAN+rVV10 finite displacements for the vibrations and the Born charges, by forces and Berry phases, and HSE06 perturbation theory for the electronic permittivity, at 0 K, in its magnetic order and averaged over that order's domains", "program": "dft", "known_error": "In our tests of this method on magnetic insulators in which HSE06 gave a value, most of them with a U, the electronic permittivity was typically 5% from the measured one (12 crystals, whose mean errors reached 10%), and the static one typically 7% (15, many measured at room temperature, whose mean errors reached 21%), but no tested crystal was made of layers or chains."}, "notes": ["Perturbation theory here doesn't take r²SCAN with spin, so the electronic permittivity is HSE06's, on the same structure.", "The indices and the reflectance, at normal incidence, hold well below the gap and above the vibrations, and the polarisability is by Clausius and Mossotti's relation. A single permittivity is a mean over directions, and the single index and the reflectance follow from the mean electronic permittivity. The principal indices are listed lowest first, and the birefringence is their spread.", "Tensors have x along a and y in the plane of a and b, and a Born tensor is that of the atom at its site's listed position, with a row for each direction of the field.", "The listed frequencies are harmonic, at Γ and transverse, with each degenerate set given once. Stability away from Γ wasn't calculated.", "The static permittivity is for a cell that keeps its shape, so it leaves out any part from a piezoelectric strain.", "The remaining notes are on the crystal's structure and ground state.", "In square sheets of Fe in tetrahedra, r²SCAN gives moments that are too large, and often a gap. Real crystals with such sheets are mostly metals, with smaller moments or, as in FeSe and LiFeAs, no magnetic order.", "r²SCAN+rVV10 can choose the wrong magnetic order, or give one to a crystal that really has none."], "caution": "Some of these results are doubtful; see the notes after them.", "values": {"static_permittivity": 11.9, "electronic_permittivity": 11.5, "ionic_permittivity": 0.43, "refractive_index": 3.39, "principal_refractive_indices": [2.181, 3.853, 3.853], "birefringence": 1.672, "reflectance_below_the_gap": 0.296, "electronic_polarisability_Å3_per_formula_unit": 14.6, "static_permittivity_tensor": [[15.4, 0, 0], [0, 15.4, 0], [0, 0, 4.88]], "electronic_permittivity_tensor": [[14.8, 0, 0], [0, 14.8, 0], [0, 0, 4.76]], "born_charges_e": [{"site": "Fe", "mean": 0.78, "tensor": [[0.9, 0, 0], [0, 0.95, 0], [0, 0, 0.48]]}, {"site": "Se", "mean": -0.69, "tensor": [[-0.83, 0, 0], [0, -0.83, 0], [0, 0, -0.4]]}, {"site": "S", "mean": -0.87, "tensor": [[-1.02, 0, 0], [0, -1.02, 0], [0, 0, -0.57]]}], "infrared_active_frequencies_cm-1": [140, 228, 247, 320, 335], "permittivity_that_each_adds": [0.01, 0.0, 0.25, 0.04, 0.13], "other_optical_frequencies_cm-1": [186], "highest_polar_longitudinal_frequency_cm-1": 337}, "structure": {"cell": {"a": 3.865, "c": 5.261}, "sites": [["Fe", "2c", 0.5, 0, 0], ["Se", "1a", 0, 0, 0.277], ["S", "1b", 0.5, 0.5, 0.7657]], "relaxed_in": "r²SCAN+rVV10", "starting_structure": "a calculated one from the Alexandria database"}, "ground_state": {"method": "r²SCAN+rVV10", "program": "dft", "energy_above_hull_meV_per_atom": 0, "magnetic_order": "antiferromagnetic"}, "notes_on_the_results": {"notes": ["Those differ slightly, which adds to the error of any difference between the runs, and can by itself fail a check.", "Of the 0.43 that the ions add to the mean permittivity, 0.25 comes from the vibration at 247 cm⁻¹ (kinetic energy 66% Fe and 29% Se), 0.13 from that at 335 cm⁻¹ (59% S and 40% Fe) and 0.04 from that at 320 cm⁻¹ (61% S and 35% Fe). The polar vibrations' mean frequency, weighted by what each adds and taken over inverse squares, is 273 cm⁻¹. That leaves out those under 247 cm⁻¹, which together add only 0.01.", "The lowest optical vibration's kinetic energy is 44% Fe, 35% Se and 22% S, and the highest one's 59% S and 40% Fe.", "Where the gap without exact exchange is narrow or closed, as it is here, HSE06's electronic permittivity can be far off.", "Whether it has a gap depends on its magnetic state, since it is a metal in at least one other that was tried.", "For comparison, the crystal was relaxed again and calculated wholly in PBEsol, with a U of 3.5 eV on Fe, without dispersion forces. Its volume there is 6.7% larger, and its space group is Pm. Its gap on the k-mesh is then 1.44 eV. That gives a mean electronic permittivity of 10.05 and a static one of 11.3, with the lowest vibration at 134 cm⁻¹. That relaxation, and any run in PBEsol with phonons or Berry phases, count in this record's times, but not in its values.", "The remaining notes are on the crystal's structure and ground state.", "The crystal's relaxation moved far from the starting structure.", "The crystal's relaxation began in space group Pm with 4 atoms in the primitive cell, and ended within 0.03 Å of the higher symmetry of space group P4mm.", "In its magnetic order, a distortion strains the crystal by up to 2.3%, which is averaged out in the structure that is given."]}, "run_times": {"this_property": ["r²SCAN+rVV10 finite-difference Γ-point phonons with their ground state (8 atoms, 294 k-points, spin-polarised): 40 min on 16 vCPUs (Intel Xeon).", "r²SCAN+rVV10 single point with Berry-phase polarisation (8 atoms, 294 k-points, spin-polarised): 93 s on 16 vCPUs (Intel Xeon).", "r²SCAN+rVV10 single point with Berry-phase polarisation, 24 runs (8 atoms, 294 k-points, spin-polarised): 26 to 75 s each on 16 vCPUs, summing to 18 min.", "HSE06 single point (8 atoms, 4×4×4 k-mesh, spin-polarised): 53 s on 16 vCPUs (Intel Xeon).", "HSE06 DFPT permittivity and Born charges with their ground state (8 atoms, 4×4×4 k-mesh, 4×4×4 k-mesh for the field's response in a reduced basis, 384-point k-mesh for the sum of the electric susceptibility, 18-point k-mesh for the exact exchange in that response, spin-polarised): 1.7 h on 32 vCPUs (Intel Xeon).", "PBEsol+U single point, 3 runs (8 atoms, spin-polarised): from 6 s (32 k-points, light settings) to 21 s (64 k-points) on 4 vCPUs (AMD EPYC), summing to 33 s.", "PBEsol+U relaxation, 2 runs (8 atoms, spin-polarised): 16 s (216 k-points, 2 steps) and 23 s (64 k-points, 11 steps) on 16 vCPUs (AMD EPYC).", "PBEsol+U search for the lowest filling of the orbitals (8 atoms, 16 k-points, spin-polarised, light settings): 15 s on 4 vCPUs (AMD EPYC).", "PBEsol+U single point with band energies (8 atoms, 216 k-points, bands at 117 k-points, spin-polarised): 19 s on 16 vCPUs (AMD EPYC).", "PBEsol+U single point with band energies, 2 runs (8 atoms, 216 k-points, spin-polarised): 19 s (bands at 11 k-points) and 25 s (bands at 28 k-points) on 4 vCPUs (AMD EPYC).", "PBEsol+U DFPT Γ-point phonons, permittivity and Born charges with their ground state (8 atoms, 128 k-points, 128-point k-mesh for the field's response in a reduced basis, 576-point k-mesh for the sum of the electric susceptibility, spin-polarised): 20 min on 16 vCPUs (Intel Xeon).", "Together these used 76 vCPU-hours."]}}